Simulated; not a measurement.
{"formula": "Sr2Au3Zn4Sn", "space_group": "P-4m2", "property": "plasma frequency and Fermi velocity", "method": {"name": "r²SCAN", "program": "The DFT code and BoltzTraP2 26.3.1", "known_error": "In our tests on 28 metals, its plasma frequencies missed the measured ones by 13% in the median and were mostly too high, most of all in the magnets Fe and FeSn, at 1.7 and 2.6 times the measured."}, "notes": ["BoltzTraP2 interpolated the bands from 594 irreducible k-points. The sums over the Fermi surface are at 300 K, without spin–orbit coupling. The plasma frequency is Drude's, unscreened. All electrons are taken to have one mean free path λ, which isn't calculated. Correlations that make electrons heavier are left out."], "structure": {"cell": {"a": 4.422, "c": 11.077}, "sites": [["Sr", "2g", 0, 0.5, 0.2555], ["Au", "1a", 0, 0, 0], ["Au", "2g", 0, 0.5, 0.6268], ["Zn", "1c", 0.5, 0.5, 0.5], ["Zn", "1d", 0, 0, 0.5], ["Zn", "2g", 0, 0.5, 0.858], ["Sn", "1b", 0.5, 0.5, 0]], "relaxed_in": "r²SCAN", "starting_structure": "a calculated one from the Alexandria database"}, "values": {"plasma_frequency_eV": 4.62, "rms_fermi_velocity_1e5_m_per_s": 6.19, "resistivity_times_mean_free_path_1e-16_ohm_m2": 15.8, "lowest_plasma_frequency_eV": 2.35, "highest_plasma_frequency_eV": 5.41, "resistivity_times_mean_free_path_along_best_axis_1e-16_ohm_m2": 11.7, "resistivity_times_mean_free_path_along_worst_axis_1e-16_ohm_m2": 52.7}, "ground_state": {"method": "r²SCAN", "program": "dft", "energy_above_hull_meV_per_atom": 34, "magnetic_order": "none"}, "notes_on_the_results": {"notes": ["The plasma frequency is 5.41 eV in the ab plane and 2.35 along c, with a root mean square of 4.62. On their own k-mesh, these sums have 0.46 states per eV and atom at the Fermi level.", "The resistivity times λ is 11.7 × 10⁻¹⁶ Ω m² in the ab plane and 52.7 along c, with a harmonic mean of 15.8."]}, "run_times": {"this_property": ["r²SCAN single point with band energies (10 atoms, 196 k-points, bands at 50 k-points): 32 s on 4 vCPUs (AMD EPYC).", "r²SCAN single point with band energies, 6 runs (10 atoms, 196 k-points): from 16 s (bands at 105 k-points) to 37 s (bands at 320 k-points) on 16 vCPUs (AMD EPYC), summing to 2.9 min.", "BoltzTraP2, band interpolation and Boltzmann transport, 4 runs (10 atoms, 7 bands): from 5 s (50 irreducible k-points) to 11 s (594 irreducible k-points) on 4 vCPUs (Intel Xeon), summing to 30 s.", "Together these used 50 vCPU-minutes."]}}